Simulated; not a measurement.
{"formula": "LaS2", "space_group": "Pnma", "property": "vacancy", "of": {"defect": "La vacancy", "charge": 0}, "method": {"name": "r²SCAN supercell, relaxed in a fixed cell", "program": "dft", "known_error": "In 25 pure metals the vacancy's energy was 0.3 eV from the measured one on average and up to 1.1 eV off, and five vacancies other than O's in compounds with a gap were 0.2 to 1.1 eV too low; no alloy or metallic compound was checked, and of magnetic compounds only two oxides, whose O vacancies were 0.3 and 0.9 eV too high."}, "notes": ["It is in a supercell of 96 atoms that repeats every 11.7 Å.", "In the compound the chemical potential of La is at most its element's, and wherever it is lower, the vacancy costs less by as much.", "This functional tends to spread holes that may really be localised, with a distortion and a deep level, and no starting structure was made to localise a single one.", "Only the neutral defect was calculated, though in a crystal with a gap a charged one may cost less."], "caution": "Some of these results are doubtful; see the notes after them.", "values": {"formation_energy_with_its_atom_put_in_its_element_eV": 8.62, "the_same_with_no_atom_moved_eV": 9.39, "element_as": "double hcp La (space group P6_3/mmc)", "change_of_net_moment_muB": null}, "structure": {"cell": {"a": 8.185, "b": 16.42, "c": 4.165}, "sites": [["La", "8d", 0.1301, 0.1116, 0.2161], ["S", "4c", 0.0995, 0.25, 0.6591], ["S", "4c", 0.3939, 0.25, 0.1432], ["S", "8d", 0.1255, 0.5672, 0.2378]], "relaxed_in": "r²SCAN", "starting_structure": "a calculated one from the Materials Project"}, "ground_state": {"method": "r²SCAN", "program": "dft", "energy_above_hull_meV_per_atom": 0, "magnetic_order": "none"}, "notes_on_the_results": {"notes": ["In the unrelaxed cell, electrons or holes crowd the bands, for which our own rough estimate has taken 0.42 eV off. Without such corrections, relaxing gains 0.99 eV.", "Relaxing moves the nearest atoms: 9 S by between 0.08 Å inwards and 0.22 Å outwards.", "It has no moment in this cell, where both spins share an odd number of electrons equally, though a lone vacancy would have at least one unpaired. The crystal's gap in r²SCAN is 0.92 eV, and the vacancy leaves 3.0 holes in the valence band or near it. Electrons or holes crowd the band of so small a cell, and an estimate of that, 0.27 eV, has been taken off the energy. Even so, the vacancy's energy can lie 0.5 eV from a lone one's.", "A learned potential (PET-OMat) gave DFT its first guess. It also pushed the atoms around this vacancy to look for other minima, and the lowest that it reached in that way led DFT to the same energy as another starting structure. Eight further starting structures for DFT had a new bond between two of the vacancy's anions, or one anion moved into the empty site. Those gave no clearly lower form. Also relaxed: the same site from a starting structure with an anion in the empty site, 0.44 eV higher (its largest move is S's 1.20 Å and its shortest new contact is S–S at 2.10 Å); the same site from a starting structure with bonded anions, 0.48 eV higher (its largest move is S's 1.84 Å and its shortest new contact is S–S at 2.13 Å); the same site from a starting structure with an anion in the empty site, 0.58 eV higher (its largest move is S's 1.04 Å and its shortest new contact is S–S at 2.09 Å); the same site from a starting structure with an anion in the empty site, 0.62 eV higher; the same site from a starting structure with an anion in the empty site, 0.81 eV higher. A hybrid might put the form with bonded anions lowest, since a functional without exact exchange favours holes that are spread out. HSE with 34.5% exact exchange and spin–orbit coupling puts the Te–Te pair of CdTe's Cd vacancy 0.52 eV under the tetrahedral form (Kavanagh et al., arXiv:2103.00984).", "The remaining notes are on the crystal's structure and ground state.", "The crystal's relaxation began in space group Pna2_1 with 24 atoms in the primitive cell, and ended within 0.03 Å of the higher symmetry of space group Pnma.", "At its size, the gap in r²SCAN is typically 20 to 40% too narrow, by our tests, and can be under half the real one."]}, "run_times": {"this_property": ["The learned potential PET-OMat, relaxations of a supercell with a vacancy (95 atoms, 1 defect position): 55 s on 16 vCPUs (AMD EPYC).", "r²SCAN relaxation in a fixed cell, 11 runs (4 k-points): from 52 s (95 atoms, 6 steps) to 2.9 min (95 atoms, 10 steps) on 16 vCPUs (Intel Xeon), summing to 21 min.", "r²SCAN single point, 23 runs: from 25 s (95 atoms, 4 k-points) to 4.1 min (95 atoms, 32 k-points) on 16 vCPUs (Intel Xeon), summing to 46 min.", "r²SCAN single point (24 atoms, 16 k-points): 20 s on 4 vCPUs (AMD EPYC).", "Together these used 18 vCPU-hours.", "Its runs, timed or not, include those on the perfect crystal, but not any shared ones behind its element's energy."]}}